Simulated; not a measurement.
{"series": "A molecule breaks one of a surface atom's bonds (the etchant: H₂O; the proton's relay: none; the surface: Si(110), with one H on each top Si atom; the site: 1; the atom's end groups at first: F; the kind of bond: one to the solid; the earlier steps' gas: HF)", "what_changes": "the number of earlier steps on that atom, and where an atom has unlike bonds the one that breaks", "about": "These values are gathered from the members' own records, and the series may have further members that aren't given here. A pair of members is compared in the methods that have both. The methods disagree on it if two put it in opposite orders, each by more than any stated margin, and it's otherwise too close to tell if one is within that margin. Signs are counted likewise. A percentage is null where the mean size is within the margin. Agreement between methods doesn't show that they're right.", "quantities": [{"quantity": "the barrier from the lowest earlier minimum on the surface to the saddle, in eV", "methods_and_checks": ["Plane-wave PAW DFT on slabs in VASP 6.6.1, with no zero-point terms. A learned potential proposed the structures, r²SCAN+rVV10 converged them, and any other method is a single point on those. Where 17 saddles from the same search were set against experiments, mostly for small molecules on silicon and metals, r²SCAN+rVV10's energy from the gas was off by 0.38 eV on average (70% of their mean size), and too low in 16. Against seven measured activation energies of eliminations from silanes, halodisilanes and germanes in the gas, r²SCAN+rVV10 with zero-point terms was off by 0.18 eV on average (8%), and missed our mark on the changes between like reactions (0.28 eV off, or about 100% of their mean size). On those molecules ωB97M-V (7%) and CCSD(T) (5%) met our marks. The highest step of one atom's removal didn't predict the measured activation energies of eight whole etches of Si and SiO₂, and missed our mark. Three of those, all by halogens or their atoms, had a stage for which no path to a stable product was found, and the other five were off by 0.8 eV on average (about 80%). These checks, and any counts of repeated searches, are from calculations in our DFT code, another code. The quickest 26 of 28 steps that were searched afresh in both codes had the same sort of outcome, though in one a search found only a part of the path. Their r²SCAN+rVV10 barriers and other energies differed by a mean 0.018 eV (under 2%), and by at most 0.05 eV but for two reaction energies (0.13 and 0.28 eV), whose searches probably found different products. The other 2 weren't compared. RPBE has no dispersion term, so can put a state that dispersion binds, as it does a large adsorbed molecule, far too high. The methods' agreement is therefore also counted without it. A value “on a cluster” is a hybrid's on the slab, corrected to the named method on a cluster that is cut from it, and so isn't independent of that hybrid's."], "members": [{"member": "0, (*Si)(*SiH)₂SiF, bond to *Si (a back bond)", "note": "Its own record lists a doubt.", "r²SCAN+rVV10": 1.27, "CCSD(T) on a cluster": 1.42, "HSE06-D3(BJ)": 1.27, "rev-vdW-DF2": 1.24, "RPBE": 1.47, "ωB97M-V on a cluster": 1.29}, {"member": "0, (*Si)(*SiH)₂SiF, bond to *SiH (a chain bond)", "r²SCAN+rVV10": 1.82, "CCSD(T) on a cluster": 2.13, "HSE06-D3(BJ)": 1.96, "rev-vdW-DF2": 1.8, "RPBE": 2.21, "ωB97M-V on a cluster": 2.01}, {"member": "1, (*Si)(*SiH)SiF₂, bond to *Si (a back bond)", "note": "Its own record lists a doubt. Earlier steps pressed their atoms into a tight place, and the value includes the relief of any strain there.", "r²SCAN+rVV10": 0.84, "CCSD(T) on a cluster": 1.0, "HSE06-D3(BJ)": 0.85, "rev-vdW-DF2": 0.83, "RPBE": 0.97, "ωB97M-V on a cluster": 0.9}, {"member": "2, (*Si)SiF₃, bond to *Si (a back bond)", "note": "Earlier steps left its group in a pit, and the value includes the relief of any strain there.", "r²SCAN+rVV10": 1.05, "CCSD(T) on a cluster": 1.23, "HSE06-D3(BJ)": 1.1, "rev-vdW-DF2": 1.08, "RPBE": 1.2, "ωB97M-V on a cluster": 1.14}], "agreement": {"margin": 0.03, "all methods but CCSD(T) on a cluster and RPBE and ωB97M-V on a cluster": {"on_each_member's_sign": {"agree": 4, "disagree": 0}, "on_each_pair's_order": {"agree": 6, "disagree": 0}}, "all methods": {"on_each_member's_sign": {"agree": 4, "disagree": 0}, "on_each_pair's_order": {"agree": 6, "disagree": 0}}, "HSE06-D3(BJ) against r²SCAN+rVV10": {"on_each_member's_sign": {"agree": 4, "disagree": 0}, "on_each_pair's_order": {"agree": 6, "disagree": 0}, "mean_difference": 0.05, "mean_absolute_difference_as_percent_of_the_mean_size": 4.0, "mean_absolute_difference_in_changes_between_members_as_percent_of_their_mean_size": 14.6}, "rev-vdW-DF2 against r²SCAN+rVV10": {"on_each_member's_sign": {"agree": 4, "disagree": 0}, "on_each_pair's_order": {"agree": 6, "disagree": 0}, "mean_difference": -0.0075, "mean_absolute_difference_as_percent_of_the_mean_size": 1.8, "mean_absolute_difference_in_changes_between_members_as_percent_of_their_mean_size": 6.0}, "CCSD(T) on a cluster against r²SCAN+rVV10": {"on_each_member's_sign": {"agree": 4, "disagree": 0}, "on_each_pair's_order": {"agree": 6, "disagree": 0}, "mean_difference": 0.2, "mean_absolute_difference_as_percent_of_the_mean_size": 16.1, "mean_absolute_difference_in_changes_between_members_as_percent_of_their_mean_size": 15.8}, "RPBE against r²SCAN+rVV10": {"on_each_member's_sign": {"agree": 4, "disagree": 0}, "on_each_pair's_order": {"agree": 6, "disagree": 0}, "mean_difference": 0.217, "mean_absolute_difference_as_percent_of_the_mean_size": 17.5, "mean_absolute_difference_in_changes_between_members_as_percent_of_their_mean_size": 26.3}, "ωB97M-V on a cluster against r²SCAN+rVV10": {"on_each_member's_sign": {"agree": 4, "disagree": 0}, "on_each_pair's_order": {"agree": 6, "disagree": 0}, "mean_difference": 0.09, "mean_absolute_difference_as_percent_of_the_mean_size": 7.2, "mean_absolute_difference_in_changes_between_members_as_percent_of_their_mean_size": 17.1}}}, {"quantity": "the largest rise on the whole way from the reactants to the products, any desorption included, in eV", "methods_and_checks": ["Plane-wave PAW DFT on slabs in VASP 6.6.1, with no zero-point terms. A learned potential proposed the structures, r²SCAN+rVV10 converged them, and any other method is a single point on those. Where 17 saddles from the same search were set against experiments, mostly for small molecules on silicon and metals, r²SCAN+rVV10's energy from the gas was off by 0.38 eV on average (70% of their mean size), and too low in 16. Against seven measured activation energies of eliminations from silanes, halodisilanes and germanes in the gas, r²SCAN+rVV10 with zero-point terms was off by 0.18 eV on average (8%), and missed our mark on the changes between like reactions (0.28 eV off, or about 100% of their mean size). On those molecules ωB97M-V (7%) and CCSD(T) (5%) met our marks. The highest step of one atom's removal didn't predict the measured activation energies of eight whole etches of Si and SiO₂, and missed our mark. Three of those, all by halogens or their atoms, had a stage for which no path to a stable product was found, and the other five were off by 0.8 eV on average (about 80%). These checks, and any counts of repeated searches, are from calculations in our DFT code, another code. The quickest 26 of 28 steps that were searched afresh in both codes had the same sort of outcome, though in one a search found only a part of the path. Their r²SCAN+rVV10 barriers and other energies differed by a mean 0.018 eV (under 2%), and by at most 0.05 eV but for two reaction energies (0.13 and 0.28 eV), whose searches probably found different products. The other 2 weren't compared. RPBE has no dispersion term, so can put a state that dispersion binds, as it does a large adsorbed molecule, far too high. The methods' agreement is therefore also counted without it. A value “on a cluster” is a hybrid's on the slab, corrected to the named method on a cluster that is cut from it, and so isn't independent of that hybrid's."], "members": [{"member": "0, (*Si)(*SiH)₂SiF, bond to *Si (a back bond)", "note": "Its own record lists a doubt.", "r²SCAN+rVV10": 1.27, "CCSD(T) on a cluster": 1.42, "HSE06-D3(BJ)": 1.27, "rev-vdW-DF2": 1.24, "RPBE": 1.47, "ωB97M-V on a cluster": 1.29}, {"member": "0, (*Si)(*SiH)₂SiF, bond to *SiH (a chain bond)", "r²SCAN+rVV10": 1.82, "CCSD(T) on a cluster": 2.13, "HSE06-D3(BJ)": 1.96, "rev-vdW-DF2": 1.8, "RPBE": 2.21, "ωB97M-V on a cluster": 2.01}, {"member": "1, (*Si)(*SiH)SiF₂, bond to *Si (a back bond)", "note": "Its own record lists a doubt. Earlier steps pressed their atoms into a tight place, and the value includes the relief of any strain there.", "r²SCAN+rVV10": 0.84, "CCSD(T) on a cluster": 1.0, "HSE06-D3(BJ)": 0.85, "rev-vdW-DF2": 0.83, "RPBE": 0.97, "ωB97M-V on a cluster": 0.9}, {"member": "2, (*Si)SiF₃, bond to *Si (a back bond)", "note": "Earlier steps left its group in a pit, and the value includes the relief of any strain there.", "r²SCAN+rVV10": 1.05, "CCSD(T) on a cluster": 1.23, "HSE06-D3(BJ)": 1.1, "rev-vdW-DF2": 1.08, "RPBE": 1.2, "ωB97M-V on a cluster": 1.14}], "agreement": {"margin": 0.03, "all methods but CCSD(T) on a cluster and RPBE and ωB97M-V on a cluster": {"on_each_member's_sign": {"agree": 4, "disagree": 0}, "on_each_pair's_order": {"agree": 6, "disagree": 0}}, "all methods": {"on_each_member's_sign": {"agree": 4, "disagree": 0}, "on_each_pair's_order": {"agree": 6, "disagree": 0}}, "HSE06-D3(BJ) against r²SCAN+rVV10": {"on_each_member's_sign": {"agree": 4, "disagree": 0}, "on_each_pair's_order": {"agree": 6, "disagree": 0}, "mean_difference": 0.05, "mean_absolute_difference_as_percent_of_the_mean_size": 4.0, "mean_absolute_difference_in_changes_between_members_as_percent_of_their_mean_size": 14.6}, "rev-vdW-DF2 against r²SCAN+rVV10": {"on_each_member's_sign": {"agree": 4, "disagree": 0}, "on_each_pair's_order": {"agree": 6, "disagree": 0}, "mean_difference": -0.0075, "mean_absolute_difference_as_percent_of_the_mean_size": 1.8, "mean_absolute_difference_in_changes_between_members_as_percent_of_their_mean_size": 6.0}, "CCSD(T) on a cluster against r²SCAN+rVV10": {"on_each_member's_sign": {"agree": 4, "disagree": 0}, "on_each_pair's_order": {"agree": 6, "disagree": 0}, "mean_difference": 0.2, "mean_absolute_difference_as_percent_of_the_mean_size": 16.1, "mean_absolute_difference_in_changes_between_members_as_percent_of_their_mean_size": 15.8}, "RPBE against r²SCAN+rVV10": {"on_each_member's_sign": {"agree": 4, "disagree": 0}, "on_each_pair's_order": {"agree": 6, "disagree": 0}, "mean_difference": 0.217, "mean_absolute_difference_as_percent_of_the_mean_size": 17.5, "mean_absolute_difference_in_changes_between_members_as_percent_of_their_mean_size": 26.3}, "ωB97M-V on a cluster against r²SCAN+rVV10": {"on_each_member's_sign": {"agree": 4, "disagree": 0}, "on_each_pair's_order": {"agree": 6, "disagree": 0}, "mean_difference": 0.09, "mean_absolute_difference_as_percent_of_the_mean_size": 7.2, "mean_absolute_difference_in_changes_between_members_as_percent_of_their_mean_size": 17.1}}}, {"quantity": "the saddle's energy from the gas, in eV", "methods_and_checks": ["Plane-wave PAW DFT on slabs in VASP 6.6.1, with no zero-point terms. A learned potential proposed the structures, r²SCAN+rVV10 converged them, and any other method is a single point on those. Where 17 saddles from the same search were set against experiments, mostly for small molecules on silicon and metals, r²SCAN+rVV10's energy from the gas was off by 0.38 eV on average (70% of their mean size), and too low in 16. Against seven measured activation energies of eliminations from silanes, halodisilanes and germanes in the gas, r²SCAN+rVV10 with zero-point terms was off by 0.18 eV on average (8%), and missed our mark on the changes between like reactions (0.28 eV off, or about 100% of their mean size). On those molecules ωB97M-V (7%) and CCSD(T) (5%) met our marks. The highest step of one atom's removal didn't predict the measured activation energies of eight whole etches of Si and SiO₂, and missed our mark. Three of those, all by halogens or their atoms, had a stage for which no path to a stable product was found, and the other five were off by 0.8 eV on average (about 80%). These checks, and any counts of repeated searches, are from calculations in our DFT code, another code. The quickest 26 of 28 steps that were searched afresh in both codes had the same sort of outcome, though in one a search found only a part of the path. Their r²SCAN+rVV10 barriers and other energies differed by a mean 0.018 eV (under 2%), and by at most 0.05 eV but for two reaction energies (0.13 and 0.28 eV), whose searches probably found different products. The other 2 weren't compared. RPBE has no dispersion term, so can put a state that dispersion binds, as it does a large adsorbed molecule, far too high. The methods' agreement is therefore also counted without it. A value “on a cluster” is a hybrid's on the slab, corrected to the named method on a cluster that is cut from it, and so isn't independent of that hybrid's."], "members": [{"member": "0, (*Si)(*SiH)₂SiF, bond to *Si (a back bond)", "note": "Its own record lists a doubt.", "r²SCAN+rVV10": 1.03, "CCSD(T) on a cluster": 1.22, "HSE06-D3(BJ)": 1.06, "rev-vdW-DF2": 1.02, "RPBE": 1.48, "ωB97M-V on a cluster": 1.09}, {"member": "0, (*Si)(*SiH)₂SiF, bond to *SiH (a chain bond)", "r²SCAN+rVV10": 1.59, "CCSD(T) on a cluster": 1.94, "HSE06-D3(BJ)": 1.76, "rev-vdW-DF2": 1.59, "RPBE": 2.21, "ωB97M-V on a cluster": 1.8}, {"member": "1, (*Si)(*SiH)SiF₂, bond to *Si (a back bond)", "note": "Its own record lists a doubt. Earlier steps pressed their atoms into a tight place, and the value includes the relief of any strain there.", "r²SCAN+rVV10": 0.59, "CCSD(T) on a cluster": 0.81, "HSE06-D3(BJ)": 0.64, "rev-vdW-DF2": 0.61, "RPBE": 0.98, "ωB97M-V on a cluster": 0.7}, {"member": "2, (*Si)SiF₃, bond to *Si (a back bond)", "note": "Earlier steps left its group in a pit, and the value includes the relief of any strain there.", "r²SCAN+rVV10": 0.89, "CCSD(T) on a cluster": 1.08, "HSE06-D3(BJ)": 0.95, "rev-vdW-DF2": 0.92, "RPBE": 1.22, "ωB97M-V on a cluster": 0.99}], "agreement": {"margin": 0.03, "all methods but CCSD(T) on a cluster and RPBE and ωB97M-V on a cluster": {"on_each_member's_sign": {"agree": 4, "disagree": 0}, "on_each_pair's_order": {"agree": 6, "disagree": 0}}, "all methods": {"on_each_member's_sign": {"agree": 4, "disagree": 0}, "on_each_pair's_order": {"agree": 6, "disagree": 0}}, "HSE06-D3(BJ) against r²SCAN+rVV10": {"on_each_member's_sign": {"agree": 4, "disagree": 0}, "on_each_pair's_order": {"agree": 6, "disagree": 0}, "mean_difference": 0.0775, "mean_absolute_difference_as_percent_of_the_mean_size": 7.6, "mean_absolute_difference_in_changes_between_members_as_percent_of_their_mean_size": 13.7}, "rev-vdW-DF2 against r²SCAN+rVV10": {"on_each_member's_sign": {"agree": 4, "disagree": 0}, "on_each_pair's_order": {"agree": 6, "disagree": 0}, "mean_difference": 0.01, "mean_absolute_difference_as_percent_of_the_mean_size": 1.5, "mean_absolute_difference_in_changes_between_members_as_percent_of_their_mean_size": 4.5}, "CCSD(T) on a cluster against r²SCAN+rVV10": {"on_each_member's_sign": {"agree": 4, "disagree": 0}, "on_each_pair's_order": {"agree": 6, "disagree": 0}, "mean_difference": 0.237, "mean_absolute_difference_as_percent_of_the_mean_size": 23.2, "mean_absolute_difference_in_changes_between_members_as_percent_of_their_mean_size": 16.2}, "RPBE against r²SCAN+rVV10": {"on_each_member's_sign": {"agree": 4, "disagree": 0}, "on_each_pair's_order": {"agree": 6, "disagree": 0}, "mean_difference": 0.447, "mean_absolute_difference_as_percent_of_the_mean_size": 43.7, "mean_absolute_difference_in_changes_between_members_as_percent_of_their_mean_size": 29.6}, "ωB97M-V on a cluster against r²SCAN+rVV10": {"on_each_member's_sign": {"agree": 4, "disagree": 0}, "on_each_pair's_order": {"agree": 6, "disagree": 0}, "mean_difference": 0.12, "mean_absolute_difference_as_percent_of_the_mean_size": 11.7, "mean_absolute_difference_in_changes_between_members_as_percent_of_their_mean_size": 14.6}}}, {"quantity": "the adsorption energy, in eV", "methods_and_checks": ["Plane-wave PAW DFT on slabs in VASP 6.6.1, with no zero-point terms. A learned potential proposed the structures, r²SCAN+rVV10 converged them, and any other method is a single point on those. Where 17 saddles from the same search were set against experiments, mostly for small molecules on silicon and metals, r²SCAN+rVV10's energy from the gas was off by 0.38 eV on average (70% of their mean size), and too low in 16. Against seven measured activation energies of eliminations from silanes, halodisilanes and germanes in the gas, r²SCAN+rVV10 with zero-point terms was off by 0.18 eV on average (8%), and missed our mark on the changes between like reactions (0.28 eV off, or about 100% of their mean size). On those molecules ωB97M-V (7%) and CCSD(T) (5%) met our marks. The highest step of one atom's removal didn't predict the measured activation energies of eight whole etches of Si and SiO₂, and missed our mark. Three of those, all by halogens or their atoms, had a stage for which no path to a stable product was found, and the other five were off by 0.8 eV on average (about 80%). These checks, and any counts of repeated searches, are from calculations in our DFT code, another code. The quickest 26 of 28 steps that were searched afresh in both codes had the same sort of outcome, though in one a search found only a part of the path. Their r²SCAN+rVV10 barriers and other energies differed by a mean 0.018 eV (under 2%), and by at most 0.05 eV but for two reaction energies (0.13 and 0.28 eV), whose searches probably found different products. The other 2 weren't compared. RPBE has no dispersion term, so can put a state that dispersion binds, as it does a large adsorbed molecule, far too high. The methods' agreement is therefore also counted without it. A value “on a cluster” is a hybrid's on the slab, corrected to the named method on a cluster that is cut from it, and so isn't independent of that hybrid's."], "members": [{"member": "0, (*Si)(*SiH)₂SiF, bond to *Si (a back bond)", "note": "Its own record lists a doubt.", "r²SCAN+rVV10": -0.24, "CCSD(T) on a cluster": -0.2, "HSE06-D3(BJ)": -0.21, "rev-vdW-DF2": -0.22, "RPBE": 0.0, "ωB97M-V on a cluster": -0.2}, {"member": "0, (*Si)(*SiH)₂SiF, bond to *SiH (a chain bond)", "r²SCAN+rVV10": -0.23, "CCSD(T) on a cluster": -0.19, "HSE06-D3(BJ)": -0.2, "rev-vdW-DF2": -0.21, "RPBE": 0.0, "ωB97M-V on a cluster": -0.21}, {"member": "1, (*Si)(*SiH)SiF₂, bond to *Si (a back bond)", "note": "Its own record lists a doubt. Earlier steps pressed their atoms into a tight place, and the value includes the relief of any strain there.", "r²SCAN+rVV10": -0.25, "CCSD(T) on a cluster": -0.19, "HSE06-D3(BJ)": -0.21, "rev-vdW-DF2": -0.22, "RPBE": 0.01, "ωB97M-V on a cluster": -0.2}, {"member": "2, (*Si)SiF₃, bond to *Si (a back bond)", "note": "Earlier steps left its group in a pit, and the value includes the relief of any strain there.", "r²SCAN+rVV10": -0.16, "CCSD(T) on a cluster": -0.15, "HSE06-D3(BJ)": -0.16, "rev-vdW-DF2": -0.15, "RPBE": 0.01, "ωB97M-V on a cluster": -0.15}], "agreement": {"margin": 0.03, "all methods but CCSD(T) on a cluster and RPBE and ωB97M-V on a cluster": {"on_each_member's_sign": {"agree": 4, "disagree": 0}, "on_each_pair's_order": {"agree": 3, "disagree": 0, "too_close_to_tell": 3}}, "all methods": {"on_each_member's_sign": {"agree": 0, "disagree": 0, "too_close_to_tell": 4}, "on_each_pair's_order": {"agree": 0, "disagree": 0, "too_close_to_tell": 6}}, "HSE06-D3(BJ) against r²SCAN+rVV10": {"on_each_member's_sign": {"agree": 4, "disagree": 0}, "on_each_pair's_order": {"agree": 3, "disagree": 0, "too_close_to_tell": 3}, "mean_difference": 0.025, "mean_absolute_difference_as_percent_of_the_mean_size": 11.4, "mean_absolute_difference_in_changes_between_members_as_percent_of_their_mean_size": 42.9}, "rev-vdW-DF2 against r²SCAN+rVV10": {"on_each_member's_sign": {"agree": 4, "disagree": 0}, "on_each_pair's_order": {"agree": 3, "disagree": 0, "too_close_to_tell": 3}, "mean_difference": 0.02, "mean_absolute_difference_as_percent_of_the_mean_size": 9.1, "mean_absolute_difference_in_changes_between_members_as_percent_of_their_mean_size": 21.4}, "CCSD(T) on a cluster against r²SCAN+rVV10": {"on_each_member's_sign": {"agree": 4, "disagree": 0}, "on_each_pair's_order": {"agree": 3, "disagree": 0, "too_close_to_tell": 3}, "mean_difference": 0.0375, "mean_absolute_difference_as_percent_of_the_mean_size": 17.0, "mean_absolute_difference_in_changes_between_members_as_percent_of_their_mean_size": 53.6}, "RPBE against r²SCAN+rVV10": {"on_each_member's_sign": {"agree": 0, "disagree": 0, "too_close_to_tell": 4}, "on_each_pair's_order": {"agree": 0, "disagree": 0, "too_close_to_tell": 6}, "mean_difference": 0.225, "mean_absolute_difference_as_percent_of_the_mean_size": 102.3, "mean_absolute_difference_in_changes_between_members_as_percent_of_their_mean_size": 100.0}, "ωB97M-V on a cluster against r²SCAN+rVV10": {"on_each_member's_sign": {"agree": 4, "disagree": 0}, "on_each_pair's_order": {"agree": 3, "disagree": 0, "too_close_to_tell": 3}, "mean_difference": 0.03, "mean_absolute_difference_as_percent_of_the_mean_size": 13.6, "mean_absolute_difference_in_changes_between_members_as_percent_of_their_mean_size": 50.0}}}, {"quantity": "the reaction energy, in eV", "methods_and_checks": ["Plane-wave PAW DFT on slabs in VASP 6.6.1, with no zero-point terms. A learned potential proposed the structures, r²SCAN+rVV10 converged them, and any other method is a single point on those. Where 17 saddles from the same search were set against experiments, mostly for small molecules on silicon and metals, r²SCAN+rVV10's energy from the gas was off by 0.38 eV on average (70% of their mean size), and too low in 16. Against seven measured activation energies of eliminations from silanes, halodisilanes and germanes in the gas, r²SCAN+rVV10 with zero-point terms was off by 0.18 eV on average (8%), and missed our mark on the changes between like reactions (0.28 eV off, or about 100% of their mean size). On those molecules ωB97M-V (7%) and CCSD(T) (5%) met our marks. The highest step of one atom's removal didn't predict the measured activation energies of eight whole etches of Si and SiO₂, and missed our mark. Three of those, all by halogens or their atoms, had a stage for which no path to a stable product was found, and the other five were off by 0.8 eV on average (about 80%). These checks, and any counts of repeated searches, are from calculations in our DFT code, another code. The quickest 26 of 28 steps that were searched afresh in both codes had the same sort of outcome, though in one a search found only a part of the path. Their r²SCAN+rVV10 barriers and other energies differed by a mean 0.018 eV (under 2%), and by at most 0.05 eV but for two reaction energies (0.13 and 0.28 eV), whose searches probably found different products. The other 2 weren't compared. RPBE has no dispersion term, so can put a state that dispersion binds, as it does a large adsorbed molecule, far too high. The methods' agreement is therefore also counted without it. A value “on a cluster” is a hybrid's on the slab, corrected to the named method on a cluster that is cut from it, and so isn't independent of that hybrid's."], "members": [{"member": "0, (*Si)(*SiH)₂SiF, bond to *Si (a back bond)", "note": "Its own record lists a doubt.", "r²SCAN+rVV10": -0.59, "CCSD(T) on a cluster": -0.53, "HSE06-D3(BJ)": -0.4, "rev-vdW-DF2": -0.5, "RPBE": -0.17, "ωB97M-V on a cluster": -0.61}, {"member": "0, (*Si)(*SiH)₂SiF, bond to *SiH (a chain bond)", "r²SCAN+rVV10": -0.04, "CCSD(T) on a cluster": 0.03, "HSE06-D3(BJ)": 0.1, "rev-vdW-DF2": 0.07, "RPBE": 0.69, "ωB97M-V on a cluster": -0.07}, {"member": "1, (*Si)(*SiH)SiF₂, bond to *Si (a back bond)", "note": "Its own record lists a doubt. Earlier steps pressed their atoms into a tight place, and the value includes the relief of any strain there.", "r²SCAN+rVV10": -1.59, "CCSD(T) on a cluster": -1.63, "HSE06-D3(BJ)": -1.4, "rev-vdW-DF2": -1.45, "RPBE": -1.37, "ωB97M-V on a cluster": -1.64}, {"member": "2, (*Si)SiF₃, bond to *Si (a back bond)", "note": "Earlier steps left its group in a pit, and the value includes the relief of any strain there.", "r²SCAN+rVV10": -2.25, "CCSD(T) on a cluster": -2.3, "HSE06-D3(BJ)": -2.07, "rev-vdW-DF2": -2.12, "RPBE": -2.93, "ωB97M-V on a cluster": -2.27}], "agreement": {"margin": 0.03, "all methods but CCSD(T) on a cluster and RPBE and ωB97M-V on a cluster": {"on_each_member's_sign": {"agree": 3, "disagree": 1}, "on_each_pair's_order": {"agree": 6, "disagree": 0}}, "all methods": {"on_each_member's_sign": {"agree": 3, "disagree": 1}, "on_each_pair's_order": {"agree": 6, "disagree": 0}}, "HSE06-D3(BJ) against r²SCAN+rVV10": {"on_each_member's_sign": {"agree": 3, "disagree": 1}, "on_each_pair's_order": {"agree": 6, "disagree": 0}, "mean_difference": 0.175, "mean_absolute_difference_as_percent_of_the_mean_size": 15.7, "mean_absolute_difference_in_changes_between_members_as_percent_of_their_mean_size": 2.1}, "rev-vdW-DF2 against r²SCAN+rVV10": {"on_each_member's_sign": {"agree": 3, "disagree": 1}, "on_each_pair's_order": {"agree": 6, "disagree": 0}, "mean_difference": 0.117, "mean_absolute_difference_as_percent_of_the_mean_size": 10.5, "mean_absolute_difference_in_changes_between_members_as_percent_of_their_mean_size": 2.2}, "CCSD(T) on a cluster against r²SCAN+rVV10": {"on_each_member's_sign": {"agree": 3, "disagree": 0, "too_close_to_tell": 1}, "on_each_pair's_order": {"agree": 6, "disagree": 0}, "mean_difference": 0.01, "mean_absolute_difference_as_percent_of_the_mean_size": 4.9, "mean_absolute_difference_in_changes_between_members_as_percent_of_their_mean_size": 6.0}, "RPBE against r²SCAN+rVV10": {"on_each_member's_sign": {"agree": 3, "disagree": 1}, "on_each_pair's_order": {"agree": 6, "disagree": 0}, "mean_difference": 0.172, "mean_absolute_difference_as_percent_of_the_mean_size": 45.9, "mean_absolute_difference_in_changes_between_members_as_percent_of_their_mean_size": 58.1}, "ωB97M-V on a cluster against r²SCAN+rVV10": {"on_each_member's_sign": {"agree": 4, "disagree": 0}, "on_each_pair's_order": {"agree": 6, "disagree": 0}, "mean_difference": -0.03, "mean_absolute_difference_as_percent_of_the_mean_size": 2.7, "mean_absolute_difference_in_changes_between_members_as_percent_of_their_mean_size": 1.3}}}]}